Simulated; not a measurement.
{"formula": "LaVO4", "space_group": "P2_1/c", "property": "relaxed structure and ground state", "method": {"name": "AM05", "program": "VASP 6.6.1", "in_general": "The crystal is relaxed with density functional theory in VASP, a plane-wave PAW code, using AM05, a GGA functional, with spin. DFT starts from a learned potential's guess (PET-MAD or PET-OMat) where that lies near the starting structure, and from the starting structure too where the guess goes far. A few collinear magnetic orders are tried wherever a moment survives, and the relaxation keeps the starting symmetry unless such an order lowers it. All this is at 0 K, for perfectly ordered crystals, without zero-point energy, spin–orbit coupling, a Hubbard U or long-range dispersion forces. VASP gives the energies, forces and stresses, and our own optimiser moves the atoms and the cell, with the stress corrected for the finite cutoff."}, "structure": {"cell": {"a": 6.676, "b": 7.266, "c": 8.35, "beta": 125.42}, "sites": [["La", "4e", 0.178, 0.1554, 0.2793], ["V", "4e", 0.3129, 0.6643, 0.199], ["O", "4e", 0.1108, 0.6559, 0.614], ["O", "4e", 0.1781, 0.0026, 0.7534], ["O", "4e", 0.3454, 0.6037, 0.0193], ["O", "4e", 0.3908, 0.2194, 0.118]], "relaxed_in": "AM05", "starting_structure": "a measured one from the Crystallography Open Database", "before_relaxation": {"space_group": "P2_1/c", "cell": {"a": 6.725, "b": 7.283, "c": 8.399, "beta": 125.8}, "sites": [["La", "4e", 0.1726, 0.1572, 0.2762], ["V", "4e", 0.3143, 0.6648, 0.1992], ["O", "4e", 0.1102, 0.6564, 0.6143], ["O", "4e", 0.1829, 0.0021, 0.7554], ["O", "4e", 0.3413, 0.605, 0.0171], ["O", "4e", 0.3902, 0.2205, 0.1179]]}}, "values": {"volume_Å3_per_atom": 13.75, "density_g_per_cm3": 5.11, "band_gap_eV": 3.55, "least_direct_gap_eV": 3.63, "magnetic_order": "none"}, "measured": ["Measured at an unlisted temperature: a = 6.725 Å, b = 7.283 Å, c = 8.399 Å and β = 125.80° (Journal of Applied Crystallography, 2010; COD 2300278). The relaxed volume is 1.1% smaller. In the measured cell, the relaxed fractional coordinates put every atom within 0.04 Å of its measured place."], "notes_on_the_results": {"notes": ["Relaxed LaVO₄: space group P2_1/c, 24 atoms in the primitive cell, 13.75 Å³ per atom, 5.11 g/cm³", "Neighbours: La has 9 O at 2.49 to 2.89 Å [1 more O at 3.37 Å]. V has 4 O at 1.69 to 1.72 Å [VO₄ tetrahedron, angles 100 to 116°]. O1 has 1 V at 1.71 Å and 3 La (1 at 2.55, 1 at 2.68 and 1 at 2.89 Å). O2 has 1 V at 1.72 Å and 2 La at 2.49 and 2.51 Å. O3 has 1 V at 1.69 Å and 2 La at 2.49 and 2.63 Å. O4 has 1 V at 1.70 Å and 2 La at 2.49 and 2.50 Å. The shortest La–V distance is 3.30 Å.", "Elemental O couldn't be calculated in AM05, so there is no formation energy.", "Magnetism: no moments survive from a start with parallel spins.", "Band gap (AM05): 3.55 eV, indirect, from the zone-boundary point k = (0.5, 0, 0) to a point near k = (0.39, 0.38, 0.07). The least direct gap is 3.63 eV, at a point near k = (0.31, 0.17, 0.2). Here k is in the reciprocal axes of the conventional cell."]}, "run_times": {"this_calculation": ["The learned potential PET-OMat, first guess at the structure, which DFT may not use (24 atoms): 13 s on 4 vCPUs (AMD EPYC).", "VASP, AM05 single point, 2 runs (24 atoms): 75 s (16 k-points, spin-polarised, light settings) and 5.5 min (60 k-points) on 32 vCPUs.", "The learned potential PET-OMat, finite-difference Hessian to precondition DFT's relaxation (24 atoms): 11 s on 4 vCPUs (Intel Xeon).", "VASP, AM05 relaxation (24 atoms, 16 k-points, 4 steps): 5.7 min on 32 vCPUs (AMD EPYC).", "VASP, AM05 single point with band energies (24 atoms, 36 k-points, bands at 137 k-points): 16 min on 32 vCPUs (Intel Xeon).", "Together these used 15 vCPU-hours."]}}